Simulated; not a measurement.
{"formula": "Sc3MgO", "space_group": "Cm", "property": "plasma frequency and Fermi velocity", "method": {"name": "r²SCAN", "program": "The DFT code and BoltzTraP2 26.3.1", "known_error": "In our tests on 28 metals, its plasma frequencies missed the measured ones by 13% in the median and were mostly too high, most of all in the magnets Fe and FeSn, at 1.7 and 2.6 times the measured."}, "notes": ["BoltzTraP2 interpolated the bands from 311 irreducible k-points. The sums over the Fermi surface are at 300 K, without spin–orbit coupling. The plasma frequency is Drude's, unscreened. All electrons are taken to have one mean free path λ, which isn't calculated. Correlations that make electrons heavier are left out.", "These are the figures of the magnetic order that is given, and can change much with that order.", "The remaining notes are on the crystal's structure and ground state.", "r²SCAN can give a metal moments that are too large, or that the real one lacks, and can choose the wrong order."], "caution": "The crystal's structure or ground state is in some doubt; see the notes after the results.", "structure": {"cell": {"a": 10.6, "b": 6.417, "c": 5.928, "beta": 91.14}, "sites": [["Sc", "2a", 0, 0, 0], ["Sc", "2a", 0.2566, 0, 0.6934], ["Sc", "4b", 0.0053, 0.2416, 0.4837], ["Sc", "4b", 0.2609, 0.2532, 0.1989], ["Mg", "2a", 0.5077, 0, 0.0049], ["Mg", "2a", 0.7412, 0, 0.6885], ["O", "2a", 0.0632, 0, 0.6829], ["O", "2a", 0.8934, 0, 0.2998]], "relaxed_in": "r²SCAN", "starting_structure": "a calculated one from the Alexandria database"}, "values": {"plasma_frequency_eV": 1.55, "rms_fermi_velocity_1e5_m_per_s": 1.53, "resistivity_times_mean_free_path_1e-16_ohm_m2": 35.0, "lowest_plasma_frequency_eV": 1.29, "highest_plasma_frequency_eV": 1.79, "resistivity_times_mean_free_path_along_best_axis_1e-16_ohm_m2": 28.0, "resistivity_times_mean_free_path_along_worst_axis_1e-16_ohm_m2": 46.4, "spin_polarisation_of_current_percent": -1}, "ground_state": {"method": "r²SCAN", "program": "dft", "energy_above_hull_meV_per_atom": 86, "magnetic_order": "ferromagnetic", "kind_of_order_is_decided_in_this_method": false}, "notes_on_the_results": {"notes": ["The plasma frequency is 1.79 eV at 23° from [10−1], 1.53 at 9° from [101] and 1.29 along b, with a root mean square of 1.55.", "The resistivity times λ is 28.0 × 10⁻¹⁶ Ω m² at 16° from [10−1], 35.1 at 15° from [101] and 46.4 along b, with a harmonic mean of 35.0.", "The mean plasma frequency is 1.09 eV for the majority spin and 1.10 eV for the minority spin, which add in squares. In these sums the two spins have 0.48 and 0.31 states per eV and atom, with root-mean-square velocities of 1.38 and 1.74 × 10⁵ m/s. With one relaxation time, the current's spin polarisation is 1%, in favour of the minority spin.", "The remaining notes are on the crystal's structure and ground state.", "The crystal lies 86 meV per atom above another structure of this formula, one from OQMD in space group Pm-3m.", "The magnetic order is undecided, since no order with opposed spins was tried."]}, "run_times": {"this_property": ["r²SCAN single point with band energies, 3 runs (10 atoms, 448 k-points, spin-polarised): from 2.4 min (bands at 320 k-points) to 3.2 min (bands at 311 k-points) on 16 vCPUs (Intel Xeon), summing to 8.2 min.", "BoltzTraP2, band interpolation and Boltzmann transport, 2 runs (10 atoms, 13 bands): 4 s (105 irreducible k-points) and 5 s (311 irreducible k-points) on 4 vCPUs (AMD EPYC).", "Together these used 2.2 vCPU-hours."]}}